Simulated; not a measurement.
{"formula": "MnNiSb", "space_group": "F-43m", "property": "relaxed structure and ground state", "method": {"name": "vdW-DF-cx", "program": "VASP 6.6.1", "in_general": "The crystal is relaxed with density functional theory in VASP, a plane-wave PAW code, using vdW-DF-cx, a nonlocal van der Waals functional, with spin. DFT starts from a learned potential's guess (PET-MAD or PET-OMat) where that lies near the starting structure, and from the starting structure too where the guess goes far. A few collinear magnetic orders are tried wherever a moment survives, and the relaxation keeps the starting symmetry unless such an order lowers it. All this is at 0 K, for perfectly ordered crystals, without zero-point energy, spin–orbit coupling or a Hubbard U. VASP gives the energies, forces and stresses, and our own optimiser moves the atoms and the cell, with the stress corrected for the finite cutoff.", "caveats": ["This functional's exchange is a GGA's, which makes a magnetic insulator's gap far too narrow, or closes it. In our test rev-vdW-DF2 gave NiCl₂ 1.0 eV, where HSE06 gave 4.2."]}, "notes": ["This functional's exchange is a GGA's, which makes a magnetic insulator's gap far too narrow, or closes it. In our test rev-vdW-DF2 gave NiCl₂ 1.0 eV, where HSE06 gave 4.2."], "structure": {"cell": {"a": 5.84}, "sites": [["Mn", "4a", 0, 0, 0], ["Ni", "4c", 0.25, 0.25, 0.25], ["Sb", "4b", 0.5, 0.5, 0.5]], "relaxed_in": "vdW-DF-cx", "starting_structure": "a measured one from the Crystallography Open Database", "before_relaxation": {"space_group": "F-43m", "cell": {"a": 5.927}, "sites": [["Mn", "4a", 0, 0, 0], ["Ni", "4c", 0.25, 0.25, 0.25], ["Sb", "4b", 0.5, 0.5, 0.5]]}}, "values": {"volume_Å3_per_atom": 16.59, "density_g_per_cm3": 7.85, "formation_energy_eV_per_atom": -0.167, "band_gap_eV": 0.0, "magnetic_order": "ferromagnetic", "net_spin_moment_μB_per_formula_unit": 4.0, "largest_atomic_spin_moment_μB": 3.57}, "measured": ["Measured at an unlisted temperature: a = 5.927 Å (Otto et al., Journal of Physics: Condensed Matter 1, 2341, 1989; COD 1538915). The relaxed volume is 4.3% smaller."], "notes_on_the_results": {"notes": ["Relaxed MnNiSb: space group F-43m, 3 atoms in the primitive cell, 16.59 Å³ per atom, 7.85 g/cm³", "Neighbours: Mn has 4 Ni at 2.53 Å and 6 Sb at 2.92 Å. Ni has 4 Sb at 2.53 Å and 4 Mn at 2.53 Å. Sb has 4 Ni at 2.53 Å and 6 Mn at 2.92 Å.", "Formation energy: −0.167 eV per atom, from antiferromagnetic fcc Mn (space group Fm-3m, not its usual form), ferromagnetic fcc Ni (space group Fm-3m) and rhombohedral Sb (space group R-3m).", "Magnetism: ferromagnetic, with a net moment of 4.00 μB per formula unit (μ₀M = 0.936 T). The moments within atomic spheres, whose radii are about 0.4 of each atom's shortest bond and so grow with it, are Mn 3.57, Ni 0.29, Sb −0.04 μB.", "This is the lowest state found from five collinear starts. On the structure relaxed from parallel spins, rougher runs with fewer k-points give the states these energies in meV per Mn, by the share of Mn–Mn pairs that are opposed: parallel, 0; 1/4 at 4.13 Å and half at 5.84 Å, +95; 2/3 at 4.13 Å and none at 5.84 Å, +190; 2/3 at 4.13 Å and 1/3 at 5.84 Å, +216. With each relaxed and with the full k-points, the best other state of short period lies 181 meV per Mn higher. An order that turns over less often, as with two layers up and two down, or unevenly, as with one spin in four, lies closer to parallel spins, at +95 meV per Mn in the rougher runs, but isn't counted as the best other state. The list leaves out further states, from +231 up.", "Band gap (vdW-DF-cx): none, so it is a metal. The density of states at the Fermi level, averaged over about 0.1 eV, is 0.24 per eV per atom. Its spin polarisation is 100%, in favour of the majority spin. It is a half-metal: the minority spin has a gap of 0.52 eV, with the Fermi level 0.26 eV above the gap's lower edge."]}, "run_times": {"this_calculation": ["VASP, vdW-DF-cx single point, 7 runs (spin-polarised): from 23 s (3 atoms, 5×5×5 k-mesh, light settings) to 5.8 min (12 atoms, 128 k-points, light settings) on 16 vCPUs, summing to 17 min.", "The learned potential PET-OMat, finite-difference Hessian to precondition DFT's relaxation, 3 runs: from 11 s to 12 s (both of those: 3 atoms) on 4 vCPUs (Intel Xeon), summing to 34 s.", "VASP, vdW-DF-cx relaxation, 3 runs (spin-polarised, 3 steps): from 99 s (3 atoms, 7×7×7 k-mesh) to 5.4 min (6 atoms, 245 k-points) on 16 vCPUs, summing to 11 min.", "VASP, vdW-DF-cx single point with band energies (3 atoms, 13×13×13 k-mesh, bands at 141 k-points, spin-polarised): 99 s on 16 vCPUs (Intel Xeon).", "Together these used 7.9 vCPU-hours."]}}